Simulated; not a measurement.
{"series": "Sn in place of Rh at the grain boundaries of RhAl (CsCl type)", "what_changes": "the boundary", "about": "These values are gathered from the members' own records, and the series may have further members that aren't given here. A pair of members is compared in the methods that have both. The methods disagree on it if two put it in opposite orders, each by more than any stated margin, and it's otherwise too close to tell if one is within that margin. Signs are counted likewise. A percentage is null where the mean size is within the margin. Agreement between methods doesn't show that they're right.", "quantities": [{"quantity": "segregation energy, in eV: the guest's lowest form at the boundary less its lowest in the bulk, so negative where it's bound", "methods_and_checks": ["r²SCAN relaxations, from a learned potential's search, with the other methods as single points on those structures, scaled to their own lattices. They're at 0 K, with one guest in a small periodic cell. A guest is kept to its named sort of site, in the bulk too, though it may prefer another. In our tests on 6 cases in conducting compounds, twice the area moved the lowest segregation energy by 0.03 eV on average (3% of the mean size, and at most 0.05 eV), and the change in the work of separation by 0.02 eV on average (2% of the mean size, and at most 0.03 eV). Harder searches on other potentials found a form over 0.05 eV lower, in the bulk or at the boundary, in 1 of 20 random cases, and on the faces in 1 of 20. The wider cells were of NiAl, RuAl and TiN, the searches were in those, ZrN and TaN, and neither had a silicide or an antisite. Too few measurements could be compared to pass or fail our segregation energies in conducting compounds. Against the only one, a loosely measured free energy in NiAl, r²SCAN bound the guest too strongly, by 438% of the measured size."], "members": [{"member": "Σ3 (112)[1-10] symmetric tilt boundary", "r²SCAN": -1.78, "PBEsol": -1.67, "RPBE": -1.59}, {"member": "Σ5 (310)[001] symmetric tilt boundary", "r²SCAN": -2.96, "PBEsol": -2.81, "RPBE": -2.65}, {"member": "Σ3 (111)[1-10] symmetric tilt boundary", "r²SCAN": -2.46, "PBEsol": -2.45, "RPBE": -2.25}], "agreement": {"margin": 0.05, "all methods": {"on_each_member's_sign": {"agree": 3, "disagree": 0}, "on_each_pair's_order": {"agree": 3, "disagree": 0}}, "PBEsol against r²SCAN": {"on_each_member's_sign": {"agree": 3, "disagree": 0}, "on_each_pair's_order": {"agree": 3, "disagree": 0}, "mean_difference": 0.09, "mean_absolute_difference_as_percent_of_the_mean_size": 3.7, "mean_absolute_difference_in_changes_between_members_as_percent_of_their_mean_size": 11.9}, "RPBE against r²SCAN": {"on_each_member's_sign": {"agree": 3, "disagree": 0}, "on_each_pair's_order": {"agree": 3, "disagree": 0}, "mean_difference": 0.237, "mean_absolute_difference_as_percent_of_the_mean_size": 9.9, "mean_absolute_difference_in_changes_between_members_as_percent_of_their_mean_size": 10.2}}}, {"quantity": "change in the ideal work of separation, in eV for each guest, when the boundary is parted into two free faces, with the guest in its lowest form on or just under either face", "methods_and_checks": ["r²SCAN relaxations, from a learned potential's search, with the other methods as single points on those structures, scaled to their own lattices. They're at 0 K, with one guest in a small periodic cell. A guest is kept to its named sort of site, in the bulk too, though it may prefer another. In our tests on 6 cases in conducting compounds, twice the area moved the lowest segregation energy by 0.03 eV on average (3% of the mean size, and at most 0.05 eV), and the change in the work of separation by 0.02 eV on average (2% of the mean size, and at most 0.03 eV). Harder searches on other potentials found a form over 0.05 eV lower, in the bulk or at the boundary, in 1 of 20 random cases, and on the faces in 1 of 20. The wider cells were of NiAl, RuAl and TiN, the searches were in those, ZrN and TaN, and neither had a silicide or an antisite. Too few measurements could be compared to pass or fail our changes to cohesion in conducting compounds. r²SCAN had the right sign for 0 of 2 guests that mechanical tests find to strengthen NiAl's boundaries, or for 2 of 2 with the guest left where the cut finds it. No other compound was checked."], "members": [{"member": "Σ3 (112)[1-10] symmetric tilt boundary", "r²SCAN": -3.61, "PBEsol": -3.51, "RPBE": -3.19}, {"member": "Σ5 (310)[001] symmetric tilt boundary", "r²SCAN": -2.97, "PBEsol": -3.01, "RPBE": -2.6}, {"member": "Σ3 (111)[1-10] symmetric tilt boundary", "note": "So its faces are metastable, and the value of a guest that disturbs them is unsure by up to about 0.3 eV. ", "r²SCAN": -3.41, "PBEsol": -3.27, "RPBE": -3.02}], "agreement": {"margin": 0.05, "all methods": {"on_each_member's_sign": {"agree": 3, "disagree": 0}, "on_each_pair's_order": {"agree": 3, "disagree": 0}}, "PBEsol against r²SCAN": {"on_each_member's_sign": {"agree": 3, "disagree": 0}, "on_each_pair's_order": {"agree": 3, "disagree": 0}, "mean_difference": 0.0667, "mean_absolute_difference_as_percent_of_the_mean_size": 2.8, "mean_absolute_difference_in_changes_between_members_as_percent_of_their_mean_size": 28.1}, "RPBE against r²SCAN": {"on_each_member's_sign": {"agree": 3, "disagree": 0}, "on_each_pair's_order": {"agree": 3, "disagree": 0}, "mean_difference": 0.393, "mean_absolute_difference_as_percent_of_the_mean_size": 11.8, "mean_absolute_difference_in_changes_between_members_as_percent_of_their_mean_size": 7.8}}}]}